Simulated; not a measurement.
{"material": "amorphous Al₇₇Hf₂₃ oxynitride with 6% N", "family": "amorphous high-κ oxides", "design": {"base": "Al", "second": "Hf", "second_percent": 23, "third": null, "third_percent": 0, "fourth": null, "fourth_percent": 0, "nitrogen": 6}, "nominal_atomic_percent": {"Al": 29.98, "Hf": 8.96, "N": 3.66, "O": 57.4}, "method": "One cell of this glass, which learned potentials quenched from the melt and DFT then relaxed. One cell's values scatter about the glass's. Springs kept the hot anions from pairing. So fast a quench leaves more disorder than a real glass has, and the composition may really crystallise or unmix. VASP then calculated the cells in r²SCAN+rVV10 at one k-point, without spin. A cell counts as relaxed if no force is over 0.15 eV/Å. A learned potential proposes how the ions follow a strain or a field, and directions in which it slides are pinned. That can leave one cell's modulus a fifth too high. The moduli are Voigt's averages, an upper bound. Neighbours are counted within 1.32 times the cation's usual distance to its three nearest anions, and their means are over the cations. The mean bond length averages each kind of bond's median. The formation energy is from the elements' crystals and molecules, whose runs had their own cutoff and k-meshes, with no correction. The electrons' responses are plain r²SCAN's. The spectrum is of independent electrons on a finer mesh, with the empty bands raised by HSE06's shift. Tauc's line is fitted where α is 30,000 to 200,000 per cm, and no gap is given where it ends well below the cells' lowest transitions. The index is at 633 nm, from ε∞ in a finite field, with that spectrum's dispersion.", "check_against_measurements": {"summary": "Against measurements on dense films and bulk glasses of oxides and oxynitrides, this method's mean error, and its root-mean-square error in a change, were: density 1% low and 5% (45 cases); Young's modulus 18% low and 21% (29 cases); index 1% high and 3% (34 cases); dielectric constant κ 3% low and 37% (76 cases); Tauc gap 13% low and 23% (31 cases, and 1 with no value). Over amorphous materials of all sorts, they were 1% high and 2% for 50 bond lengths, and 1% high and 13% for 53 coordination numbers. No formation energy or thermal conductivity was compared.", "properties": {"density": {"bar": "met", "least_change_taken_as_resolved": "12%"}, "Young's modulus": {"bar": "missed, with an error in a change of 21% (23% among films), against a bar of 11% and 64% for predicting no change", "least_change_taken_as_resolved": "26%"}, "refractive index": {"bar": "missed, with an error in a change of 4.1% among films, against a bar of 3.5% and 19% for predicting no change", "least_change_taken_as_resolved": "7%"}, "dielectric constant κ": {"bar": "missed, with an error in a change of 37% (45% among films), against a bar of 15% and 90% for predicting no change", "least_change_taken_as_resolved": "57%"}, "Tauc gap": {"bar": "missed, with an error in a change of 23%, against a bar of 9% and 39% for predicting no change", "least_change_taken_as_resolved": "26%"}, "mean bond length": {"bar": "missed, with an error in a change of 2.7% among films, against a bar of 2% and 22% for predicting no change", "least_change_taken_as_resolved": "4%"}, "mean coordination number": {"bar": "missed, with an error in a change of 13% (15% among films), against a bar of 10% and 69% for predicting no change", "least_change_taken_as_resolved": "17%"}}}, "atoms_in_the_cell": {"Al": 31, "Hf": 9, "N": 3, "O": 60}, "density_g_per_cm3": 4.932, "youngs_modulus_gpa": 152.513, "mean_coordination": 4.975, "mean_bond_length_angstrom": 1.9, "formation_energy_ev_per_atom": -3.21, "bulk_modulus_gpa": 131.62, "shear_modulus_gpa": 58.35, "failures": [], "structure_from_the_learned_potential": {"cubic_cell_side_angstrom": 10.506, "positions_angstrom": {"Al": [[6.1, 6.918, 0.463], [7.414, 4.954, 2.702], [0.746, 4.848, 0.937], [7.011, 1.887, 2.179], [9.049, 2.856, 0.029], [3.142, 6.566, 9.54], [4.497, 0.982, 8.368], [1.487, 7.994, 8.107], [9.086, 10.481, 0.898], [1.197, 1.598, 1.244], [4.456, 1.165, 3.607], [3.56, 5.149, 1.352], [2.809, 6.457, 4.244], [9.016, 1.116, 4.813], [10.239, 5.887, 3.733], [4.957, 3.983, 7.405], [6.657, 1.845, 6.001], [1.803, 1.569, 4.21], [2.498, 9.601, 0.078], [9.827, 2.714, 2.767], [9.105, 8.137, 9.132], [7.755, 8.18, 2.595], [0.268, 0.271, 9.009], [8.586, 6.088, 0.335], [9.772, 2.841, 7.491], [2.558, 3.298, 6.864], [2.562, 9.481, 2.729], [7.628, 9.375, 5.741], [1.774, 0.511, 6.815], [6.096, 7.121, 5.075], [0.003, 7.85, 1.741]], "Hf": [[4.8, 3.88, 4.275], [7.917, 4.865, 6.027], [0.422, 5.691, 6.89], [5.375, 10.192, 0.62], [0.489, 8.636, 5.169], [7.465, 0.378, 8.946], [6.248, 7.778, 8.098], [3.742, 8.998, 5.667], [5.796, 3.526, 10.429]], "N": [[7.509, 7.064, 9.624], [9.299, 9.95, 9.63], [9.879, 1.642, 1.132]], "O": [[7.321, 8.228, 4.314], [8.356, 1.71, 3.254], [10.23, 7.51, 7.773], [4.325, 7.041, 4.994], [9.449, 9.894, 5.347], [5.735, 1.578, 9.805], [2.234, 1.964, 5.878], [8.739, 2.251, 8.915], [6.836, 6.416, 6.611], [9.141, 4.351, 3.23], [6.311, 8.343, 1.531], [9.409, 5.984, 5.349], [4.392, 6.455, 0.448], [3.583, 5.299, 3.123], [3.913, 10.076, 3.984], [2.285, 8.132, 9.664], [2.234, 5.342, 0.176], [6.149, 1.077, 7.486], [1.045, 3.331, 1.827], [5.281, 1.958, 4.899], [6.571, 5.56, 4.223], [7.331, 0.47, 5.182], [0.355, 1.421, 7.668], [1.288, 5.762, 4.914], [0.08, 1.954, 4.196], [1.466, 0.61, 10.299], [9.629, 4.559, 0.16], [1.959, 0.723, 2.598], [2.301, 8.148, 3.905], [5.454, 1.035, 2.201], [7.891, 9.166, 7.532], [3.326, 2.559, 3.642], [4.213, 3.606, 0.965], [3.845, 0.024, 9.751], [0.934, 3.801, 7.256], [6.244, 3.652, 6.233], [3.554, 0.004, 7.064], [6.33, 3.471, 2.972], [10.231, 7.731, 3.63], [1.566, 10.319, 5.135], [7.523, 2.969, 0.847], [1.316, 8.981, 1.484], [7.389, 0.417, 0.765], [3.725, 9.374, 1.412], [9.18, 4.627, 7.544], [4.474, 7.12, 8.436], [1.164, 9.729, 7.928], [1.917, 6.161, 8.167], [3.76, 4.405, 6.121], [8.592, 2.489, 6.075], [9.097, 9.12, 1.966], [9.931, 7.277, 0.072], [6.76, 5.299, 0.966], [8.353, 6.536, 2.18], [0.579, 6.079, 2.155], [3.824, 2.68, 7.998], [5.712, 4.575, 8.803], [2.058, 7.986, 6.393], [6.137, 9.433, 9.379], [5.745, 8.726, 6.164]]}}, "structure_relaxed_by_dft": {"cubic_cell_side_angstrom": 10.507, "positions_angstrom": {"Al": [[6.095, 6.915, 0.443], [7.42, 4.963, 2.701], [0.745, 4.844, 0.947], [7.013, 1.896, 2.179], [9.053, 2.861, 0.024], [3.136, 6.556, 9.55], [4.497, 0.984, 8.374], [1.494, 7.988, 8.107], [9.086, 10.485, 0.897], [1.197, 1.597, 1.247], [4.457, 1.157, 3.603], [3.557, 5.141, 1.359], [2.818, 6.452, 4.261], [9.014, 1.121, 4.811], [10.252, 5.889, 3.74], [4.96, 3.984, 7.398], [6.649, 1.853, 5.998], [1.806, 1.564, 4.213], [2.502, 9.596, 0.088], [9.829, 2.716, 2.768], [9.097, 8.139, 9.118], [7.749, 8.183, 2.593], [0.268, 0.264, 9.009], [8.587, 6.096, 0.329], [9.769, 2.844, 7.485], [2.555, 3.302, 6.86], [2.562, 9.471, 2.736], [7.621, 9.382, 5.739], [1.772, 0.51, 6.817], [6.099, 7.124, 5.084], [10.501, 7.849, 1.745]], "Hf": [[4.806, 3.877, 4.275], [7.918, 4.867, 6.016], [0.417, 5.689, 6.894], [5.375, 10.198, 0.618], [0.483, 8.631, 5.19], [7.467, 0.391, 8.954], [6.247, 7.792, 8.093], [3.729, 8.998, 5.665], [5.804, 3.536, 10.435]], "N": [[7.505, 7.064, 9.616], [9.297, 9.945, 9.633], [9.88, 1.648, 1.125]], "O": [[7.322, 8.232, 4.315], [8.363, 1.701, 3.244], [10.229, 7.514, 7.753], [4.33, 7.044, 5.004], [9.453, 9.907, 5.345], [5.732, 1.58, 9.809], [2.23, 1.965, 5.881], [8.73, 2.26, 8.909], [6.846, 6.424, 6.612], [9.142, 4.356, 3.237], [6.316, 8.342, 1.514], [9.413, 5.987, 5.347], [4.389, 6.448, 0.46], [3.586, 5.3, 3.129], [3.914, 10.073, 3.984], [2.293, 8.13, 9.663], [2.231, 5.329, 0.176], [6.148, 1.093, 7.491], [1.043, 3.328, 1.836], [5.275, 1.956, 4.896], [6.57, 5.573, 4.217], [7.329, 0.479, 5.182], [0.347, 1.417, 7.667], [1.294, 5.751, 4.915], [0.08, 1.957, 4.201], [1.459, 0.598, 10.306], [9.634, 4.565, 0.163], [1.943, 0.711, 2.605], [2.306, 8.144, 3.922], [5.471, 1.03, 2.21], [7.9, 9.173, 7.529], [3.323, 2.551, 3.638], [4.212, 3.599, 0.968], [3.842, 0.024, 9.753], [0.927, 3.795, 7.258], [6.235, 3.663, 6.208], [3.554, 0.003, 7.069], [6.346, 3.475, 2.978], [10.233, 7.734, 3.64], [1.576, 10.307, 5.138], [7.527, 2.964, 0.844], [1.325, 8.964, 1.492], [7.392, 0.424, 0.742], [3.731, 9.384, 1.422], [9.178, 4.631, 7.537], [4.484, 7.107, 8.461], [1.158, 9.72, 7.919], [1.915, 6.153, 8.175], [3.76, 4.408, 6.112], [8.586, 2.496, 6.073], [9.094, 9.125, 1.968], [9.925, 7.289, 0.07], [6.761, 5.298, 0.961], [8.354, 6.545, 2.173], [0.576, 6.082, 2.155], [3.822, 2.685, 7.993], [5.737, 4.56, 8.791], [2.065, 7.969, 6.397], [6.129, 9.444, 9.368], [5.746, 8.736, 6.164]]}}, "run_times": ["melt and quench on the learned potential PET-MAD-S 1.6 (with VASP's single points, to correct its pressure), 6 runs (98 to 103 atoms): 5,927 to 10,222 s each on 4 vCPUs (AMD EPYC).", "r²SCAN+rVV10 relaxation in VASP, 6 runs (98 to 103 atoms): 323 to 523 s each on 16 vCPUs (AMD EPYC).", "r²SCAN response to a field in VASP, 4 runs (98 to 100 atoms): 519 to 1,683 s each on 16 vCPUs (AMD EPYC, Intel Xeon).", "r²SCAN+rVV10 force constants in VASP, 4 runs (98 to 100 atoms): 387 to 719 s each on 16 vCPUs (AMD EPYC, Intel Xeon).", "r²SCAN+rVV10 elastic constants in VASP, 6 runs (98 to 103 atoms): 534 to 1,084 s each on 16 vCPUs (AMD EPYC, Intel Xeon).", "HSE06 levels in VASP, 4 runs (98 to 100 atoms): 156 to 223 s each on 16 vCPUs (AMD EPYC).", "r²SCAN optical spectrum in VASP, 4 runs (98 to 100 atoms): 410 to 564 s each on 16 vCPUs (AMD EPYC)."]}